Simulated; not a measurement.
{"material": "P-6m2 WC(10-10) on P4/nmm HfSiS(001)", "family": "joints between two conductors", "design": {"substrate": "HfSiS", "film": "WC", "fit": 1}, "method": "One abrupt interface between two stoichiometric slabs in vacuum, at 0 K, with the film strained to the substrate. Indices are on the axes of each space group's standard setting. Each crystal was relaxed beforehand in r²SCAN+rVV10 in VASP. The learned potential PET-MAD ranked its faces and endings, and with D3 chose the arrangement, and but for magnetic metals and some other magnets set the film's thinning and inner displacements and each slab's far face, which DFT holds as they are. r²SCAN+rVV10 in our DFT code (PAW, 480 eV, dipole correction) relaxed up to 6 Å on each side of the interface, and the same atoms of each slab alone, for up to three pairs of endings. The values are those of the pair with the highest work of separation less the cost of its two cuts, which is the potential's less what the bare slabs gain in DFT.", "check_against_measurements": {"summary": "The works were compared with published values for 30 pairs. The 6 pairs of solid elements, whose values rest on estimated surface energies, were 0.27 J/m² off (root mean square), but the 24 of a metal on a carbide, nitride or boride, mostly measured as liquid drops and then raised by 28% (the median by which the solid metals' calculated surface energies exceed their liquids' measured surface tensions), were 1.3 J/m² too high on average, and their differences hardly beat predicting none (1.15 against 1.26 J/m²). The work functions of 41 faces, nearly all of elements, were 0.31 eV off, and 0.11 eV too low on average. Works between other compounds, and the distance, are unchecked. About a fifth of the library was added after this comparison: most of its magnets, ordered alloys and semimetals, every crystal of over 24 atoms, and those with Pr, Nd or a noble gas.", "properties": {"work of separation": {"bar": "missed, with an error in a change of 1.18 J/m², against a bar of 0.45 and 1.44 for predicting no change", "least_change_taken_as_resolved": "1.45 J/m²"}, "contact potential": {"bar": "missed, with an error in a change of 0.41 eV, against a bar of 0.30 and 0.82 for predicting no change", "least_change_taken_as_resolved": "0.45 eV"}}}, "warnings": ["Nothing tests how far the two crystals would react in time, or whether this interface could be grown. Other faces, endings or oxygen contents can give very different values."], "caution": "Some of these results are doubtful; see the notes after them.", "substrate": {"formula": "HfSiS", "space_group": "P4/nmm", "lattice_lengths_A": [3.515, 3.515, 7.999], "face": "(001)", "cells_in_the_ending": 1, "outer_planes_before_relaxing": "S, Hf at 0.9 Å", "on_the_relaxed_bare_face": "each element's outermost atom lies at a depth of 0.0 Å for S, 1.0 Å for Hf and 3.1 Å for Si", "bare_work_function_eV": 4.77}, "film": {"formula": "WC", "space_group": "P-6m2", "lattice_lengths_A": [2.905, 2.905, 2.833], "face": "(10-10)", "cells_in_the_ending": 1, "outer_planes_before_relaxing": "C, W at 0.8 Å, C at 2.5 Å", "on_the_relaxed_bare_face": "each element's outermost atom lies at a depth of 0.0 Å for C and 0.7 Å for W", "note": "The lattice lengths are the unstrained crystal's, and the bare levels the strained film's.", "bare_work_function_eV": 5.64}, "fit": "8 cells of WC(10-10) on 5 of HfSiS(001), with [1-21-3] along [120], in 61.8 Å² and 140 atoms; the film is strained by −1.9% and −4.3% in the plane and +1.8% along its normal", "values": {"work_of_separation_J_per_m2": 0.58, "shortest_distance_across_A": 1.82, "contact_potential_eV": 0.87}, "standard_errors": {}, "definitions": {"work_of_separation_J_per_m2": "The energy to part the interface into two relaxed slabs, with the film still strained.", "shortest_distance_across_A": "The shortest distance between an atom of the substrate and one of the film.", "contact_potential_eV": "The film's work function less the substrate's, on the bare faces that join."}, "search": ["the learned potential PET-MAD, with D3's dispersion, relaxed 32 placings, and has a work of separation of 0.44 J/m² for this one", "HfSiS ends, before relaxing and in one cell of its face, in S, Hf at 0.9 Å", "WC ends, before relaxing and in one cell of its face, in C, W at 0.8 Å, C at 2.5 Å"], "other_endings": [], "bonding": "shortest distance across 1.82 Å (C–S, the film's atom first); contacts within 1.17 times their covalent radii and 0.7 Å of both atoms' shortest: C–S 6.5 per nm² at 1.82–1.83 Å, W–S 1.6 per nm² at 2.53 Å, C–Hf 6.5 per nm² at 2.65–2.66 Å, W–Hf 1.6 per nm² at 3.50 Å", "structure": {"cell_A": [[3.515, 7.03, 0.0], [-7.03, 3.515, 0.0], [0.0, 0.0, 40.32]], "symbols": "S Hf Si Si Hf S S Hf Si Si Hf S S Hf Si Si Hf S S Hf Si Si Hf S S Hf Si Si Hf S S Hf Si Si Hf S S Hf Si Si Hf S S Hf Si Si Hf S S Hf Si Si Hf S S Hf Si Si Hf S W C W C W C W C W C W C W C W C W C W C W C W C W C W C W C W C W C W C W C W C W C W C W C W C W C W C W C W C W C W C W C W C W C W C W C W C W C W C W C W C", "substrate_atoms": 60, "positions_from_the_learned_potential_A": [[-1.76, 3.52, 6.77], [-3.51, 5.27, 7.75], [-3.52, 3.52, 9.86], [-1.76, 5.27, 9.86], [-1.76, 3.51, 11.98], [-3.51, 5.27, 12.87], [-1.76, 3.51, 14.8], [-3.51, 5.27, 15.69], [-3.51, 3.51, 17.84], [-1.76, 5.28, 17.85], [-1.75, 3.57, 19.99], [-3.51, 5.27, 20.77], [-1.76, 7.03, 6.77], [-3.51, 8.79, 7.75], [-3.52, 7.03, 9.86], [-1.76, 8.79, 9.86], [-1.76, 7.03, 11.98], [-3.51, 8.79, 12.87], [-1.76, 7.03, 14.8], [-3.51, 8.79, 15.69], [-3.52, 7.03, 17.84], [-1.76, 8.79, 17.85], [-1.82, 7.04, 20.0], [-3.57, 8.98, 20.77], [-5.27, 3.52, 6.77], [0.0, 1.76, 7.75], [3.51, 7.03, 9.86], [-5.27, 5.27, 9.86], [-5.27, 3.51, 11.98], [0.0, 1.76, 12.87], [-5.27, 3.51, 14.8], [0.0, 1.76, 15.69], [-7.01, 3.52, 17.78], [-5.28, 5.27, 17.84], [-5.22, 3.51, 19.99], [-0.19, 1.7, 20.77], [1.76, 3.52, 6.77], [0.0, 5.27, 7.75], [-0.0, 3.52, 9.86], [1.76, 5.27, 9.86], [1.76, 3.51, 11.98], [0.0, 5.27, 12.87], [1.76, 3.51, 14.8], [0.0, 5.27, 15.69], [-0.0, 3.52, 17.85], [1.76, 5.25, 17.79], [-5.28, 6.97, 20.0], [0.2, 5.34, 20.77], [1.76, 7.03, 6.77], [-3.51, 1.76, 7.75], [-0.0, 7.03, 9.86], [-1.76, 1.76, 9.86], [1.76, 7.03, 11.98], [-3.51, 1.76, 12.87], [1.76, 7.03, 14.8], [-3.51, 1.76, 15.69], [-0.03, 7.03, 17.79], [-1.76, 1.78, 17.79], [1.76, 7.03, 19.76], [0.07, 8.59, 20.77], [-6.15, 4.4, 33.55], [-4.4, 3.52, 32.75], [-4.83, 4.84, 31.06], [-5.71, 3.08, 30.18], [-6.15, 4.4, 28.49], [-4.39, 3.52, 27.61], [-4.83, 4.84, 25.92], [-5.71, 3.09, 25.06], [-6.11, 4.38, 23.36], [-4.42, 3.49, 22.6], [-4.4, 7.91, 33.55], [-2.64, 7.03, 32.75], [-3.08, 8.35, 31.06], [-3.95, 6.6, 30.18], [-4.39, 7.92, 28.49], [-2.63, 7.04, 27.61], [-3.08, 8.35, 25.93], [-3.95, 6.59, 25.04], [-4.4, 7.88, 23.35], [-2.6, 7.07, 22.6], [-1.76, 8.79, 33.55], [-0.0, 7.91, 32.75], [-3.95, 2.2, 31.06], [-1.32, 7.47, 30.18], [-1.76, 8.79, 28.49], [0.0, 7.91, 27.61], [-3.95, 2.2, 25.93], [-1.31, 7.47, 25.06], [-1.75, 8.79, 23.41], [0.02, 7.98, 22.53], [-2.64, 2.64, 33.55], [-0.88, 1.76, 32.75], [-1.32, 3.08, 31.06], [-2.2, 1.32, 30.18], [-2.63, 2.64, 28.49], [-0.87, 1.76, 27.61], [-1.32, 3.08, 25.92], [-2.19, 1.32, 25.04], [-2.62, 2.67, 23.36], [-0.81, 1.74, 22.53], [-3.52, 5.28, 33.55], [-1.76, 4.4, 32.75], [-2.2, 5.72, 31.06], [-3.08, 3.96, 30.18], [-3.51, 5.28, 28.49], [-1.75, 4.4, 27.61], [-2.19, 5.72, 25.92], [-3.08, 3.96, 25.04], [-3.51, 5.28, 23.31], [-1.72, 4.36, 22.6], [-0.88, 6.16, 33.55], [0.87, 5.28, 32.75], [0.44, 6.6, 31.06], [-0.44, 4.84, 30.18], [-0.88, 6.16, 28.49], [0.88, 5.28, 27.61], [0.45, 6.6, 25.92], [-0.44, 4.84, 25.06], [-0.91, 6.17, 23.36], [0.82, 5.3, 22.53], [1.75, 7.03, 33.55], [-3.52, 9.67, 32.75], [-0.44, 0.45, 31.06], [2.2, 5.72, 30.18], [1.76, 7.04, 28.49], [-3.51, 9.67, 27.61], [-0.44, 0.44, 25.92], [2.19, 5.72, 25.04], [1.76, 7.04, 23.34], [-3.52, 9.61, 22.53], [-0.0, 3.52, 33.55], [-5.28, 6.15, 32.75], [1.32, 3.96, 31.06], [0.44, 2.2, 30.18], [0.0, 3.52, 28.49], [-5.27, 6.16, 27.61], [1.33, 3.96, 25.92], [0.45, 2.2, 25.06], [0.0, 3.52, 23.41], [-5.3, 6.2, 22.59]], "relaxed_positions_A": [[-1.76, 3.52, 6.77], [-3.51, 5.27, 7.75], [-3.52, 3.52, 9.86], [-1.76, 5.27, 9.86], [-1.76, 3.51, 11.98], [-3.51, 5.27, 12.87], [-1.76, 3.51, 14.8], [-3.51, 5.27, 15.69], [-3.51, 3.51, 17.86], [-1.75, 5.28, 17.85], [-1.76, 3.58, 20.04], [-3.51, 5.27, 20.77], [-1.76, 7.03, 6.77], [-3.51, 8.79, 7.75], [-3.52, 7.03, 9.86], [-1.76, 8.79, 9.86], [-1.76, 7.03, 11.98], [-3.51, 8.79, 12.87], [-1.76, 7.03, 14.8], [-3.51, 8.79, 15.69], [-3.52, 7.03, 17.86], [-1.76, 8.79, 17.86], [-1.83, 7.04, 20.04], [-3.55, 8.95, 20.81], [-5.27, 3.52, 6.77], [0.0, 1.76, 7.75], [3.51, 7.03, 9.86], [-5.27, 5.27, 9.86], [-5.27, 3.51, 11.98], [0.0, 1.76, 12.87], [-5.27, 3.51, 14.8], [0.0, 1.76, 15.69], [-7.01, 3.52, 17.81], [-5.28, 5.27, 17.85], [-5.2, 3.51, 20.04], [-0.18, 1.72, 20.82], [1.76, 3.52, 6.77], [0.0, 5.27, 7.75], [-0.0, 3.52, 9.86], [1.76, 5.27, 9.86], [1.76, 3.51, 11.98], [0.0, 5.27, 12.87], [1.76, 3.51, 14.8], [0.0, 5.27, 15.69], [0.0, 3.52, 17.87], [1.76, 5.26, 17.81], [-5.27, 6.96, 20.04], [0.18, 5.31, 20.82], [1.76, 7.03, 6.77], [-3.51, 1.76, 7.75], [-0.0, 7.03, 9.86], [-1.76, 1.76, 9.86], [1.76, 7.03, 11.98], [-3.51, 1.76, 12.87], [1.76, 7.03, 14.8], [-3.51, 1.76, 15.69], [-0.02, 7.02, 17.81], [-1.76, 1.77, 17.81], [1.76, 7.03, 19.84], [0.04, 8.62, 20.81], [-6.16, 4.39, 33.54], [-4.4, 3.51, 32.75], [-4.83, 4.84, 31.05], [-5.71, 3.08, 30.17], [-6.15, 4.4, 28.48], [-4.39, 3.52, 27.61], [-4.83, 4.84, 25.92], [-5.72, 3.08, 25.06], [-6.12, 4.39, 23.38], [-4.45, 3.49, 22.59], [-4.4, 7.91, 33.54], [-2.64, 7.03, 32.75], [-3.08, 8.35, 31.05], [-3.96, 6.59, 30.17], [-4.39, 7.91, 28.48], [-2.63, 7.03, 27.61], [-3.08, 8.35, 25.92], [-3.95, 6.59, 25.03], [-4.4, 7.88, 23.37], [-2.58, 7.06, 22.59], [-1.76, 8.79, 33.54], [-0.01, 7.91, 32.75], [-3.96, 2.2, 31.05], [-1.32, 7.47, 30.17], [-1.76, 8.79, 28.48], [0.0, 7.91, 27.61], [-3.95, 2.2, 25.92], [-1.31, 7.47, 25.06], [-1.76, 8.79, 23.41], [0.02, 7.97, 22.52], [-2.64, 2.64, 33.54], [-0.88, 1.76, 32.75], [-1.32, 3.08, 31.05], [-2.2, 1.32, 30.17], [-2.64, 2.64, 28.48], [-0.88, 1.76, 27.61], [-1.32, 3.08, 25.92], [-2.19, 1.32, 25.04], [-2.62, 2.67, 23.37], [-0.81, 1.73, 22.52], [-3.52, 5.27, 33.54], [-1.76, 4.39, 32.75], [-2.2, 5.71, 31.05], [-3.08, 3.96, 30.17], [-3.51, 5.28, 28.48], [-1.75, 4.4, 27.61], [-2.2, 5.71, 25.92], [-3.08, 3.96, 25.03], [-3.51, 5.27, 23.3], [-1.72, 4.33, 22.58], [-0.88, 6.15, 33.54], [0.87, 5.27, 32.75], [0.44, 6.59, 31.05], [-0.44, 4.83, 30.17], [-0.88, 6.15, 28.48], [0.88, 5.27, 27.61], [0.45, 6.6, 25.92], [-0.44, 4.84, 25.06], [-0.9, 6.16, 23.38], [0.82, 5.3, 22.52], [1.75, 7.03, 33.54], [-3.52, 9.67, 32.75], [-0.44, 0.44, 31.05], [2.2, 5.71, 30.17], [1.76, 7.03, 28.48], [-3.51, 9.67, 27.61], [-0.44, 0.44, 25.92], [2.19, 5.71, 25.04], [1.76, 7.03, 23.34], [-3.53, 9.61, 22.52], [-0.0, 3.52, 33.54], [-5.28, 6.15, 32.75], [1.32, 3.96, 31.05], [0.44, 2.2, 30.17], [0.0, 3.52, 28.48], [-5.27, 6.15, 27.61], [1.32, 3.96, 25.92], [0.44, 2.2, 25.06], [0.0, 3.52, 23.41], [-5.3, 6.22, 22.58]], "largest_force_eV_per_A": 0.062}, "notes_on_the_results": {"warnings": ["HfSiS has few states at its Fermi level, which its faces, strain or doping can therefore move, and it's calculated without spin–orbit coupling."]}, "run_times": ["structure search with the learned potential PET-MAD and D3 (140 atoms): 198 s on 16 vCPUs (AMD EPYC).", "r²SCAN+rVV10 relaxation of a slab in our DFT code, 3 runs (60 to 140 atoms): 46 to 256 s each on 16 vCPUs (AMD EPYC, Intel Xeon).", "r²SCAN+rVV10 single point of a slab in our DFT code (140 atoms): 927 s on 60 vCPUs (Intel Xeon).", "r²SCAN+rVV10 single point of a slab in our DFT code, 2 runs (60 to 80 atoms): 138 to 228 s each on 16 vCPUs (Intel Xeon)."]}